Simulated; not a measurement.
{"about": "The threshold displacement energy is the least kinetic energy that one atom of a crystal has to be given for a defect to be left behind. It decides which ions and electrons damage the crystal in plasma etching, ion implantation and electron microscopy, and it depends strongly on the direction of the kick.", "case": "Si, bonded to 4 C, in SiC (4H structure), kicked in one direction (about 3° off [0 0 0 −1], 68° from pointing at a bonded neighbour)", "series": ["Displacing Si, bonded to 4 C, in SiC (4H structure), as the kick's direction (indexed in hexagonal axes) changes", "Displacing an atom A, bonded to 4 X, in crystals AX of the 4H structure, with the kick's direction fixed (about 3° off [0 0 0 −1], 68° from pointing at a bonded neighbour), as the crystal changes"], "method": "Born–Oppenheimer molecular dynamics in r²SCAN, in VASP (plane waves to 400 eV, the PAW files Si_GW, C_GW_new, the Γ point alone, no spin, and Gaussian smearing of 0.1 eV), in a cell of 192 atoms at the lattice constants of r²SCAN. One atom of the relaxed crystal is given the kick, and our own velocity Verlet integrator moves the atoms on VASP's forces. Friction on the half of the atoms that lie farthest from the kick stands in for the rest of the crystal. A trajectory ends once every atom is back on a site of its own element, though not necessarily its first one, or once the damage has stopped changing. What is left is then relaxed, and counts as damage if an atom is still out of place and the cell lies over 0.5 eV above the perfect one. The kick is raised in strides of 20%, or more while no atom gets far, and the first stride that leaves damage is halved. Where an atom first went over 1.8 bonds and came back, at under two thirds of the threshold, the kicks 9.5% on either side are tried too. In this direction the damage was watched three times as long as in others, since that of one kick had healed, or seemed to change, after the usual time. Of this element's two sites, the struck one is that with an atom of the other element 3.15 Å away along c.", "limits": "The nuclei are classical and start at rest, with no thermal or zero-point motion, which would blur the threshold. The electrons stay in their lowest state without spin, so excited states and doping play no part. The cell as a whole is neutral, though a vacancy and an interstitial in it can take opposite charges. Damage counts as lasting if it's still there at the end, however small the barrier to its healing, so much of it may not survive at room temperature. A stronger kick doesn't always leave more damage, and a narrow window of damage can be missed between the kicks that were tried, or below them.", "tests_of_the_method": "The cell's size, the friction and the rules for ending a trajectory were tested without DFT, on 180 thresholds in eight classical models of Si, diamond, SiC, GaN, CdTe, quartz and MgO, against longer runs in cells of about 4,000 atoms with no friction, and with the damage relaxed in both. Of the thresholds for any damage, 60% were the same and 86% within 20%, but 8% differed by over a factor of 1.5, and those for a vacancy and an interstitial did about as well. In the same models a search in steps of 9.5% found a lower window of damage in a tenth of the cases, a median 30% lower. The PAW files' errors at short range are from two free atoms' energy in r²SCAN, in VASP at 400 eV, less that with all electrons, in PySCF. Of 24 relaxed vacancy–interstitial pairs that were drawn at random (in Al2O3, AlN, GaAs, Ge, MgO, Si3N4, SiC, SiGe, SiO2), and run for 0.5 ps at about 250 K, 24 lasted. ", "lab_check": "In tetrahedral semiconductors this method passed its check against measurements. It sets r²SCAN's least threshold for a vacancy and an interstitial, over 10 to 16 directions, against one study's least threshold for each atom, as measured by irradiation with electrons: Si in Si, 10.4 against 12.9 eV (−19%, Loferski and Rappaport, Phys. Rev. 111, 432 (1958)); Ge in Ge, 9.52 against 14.5 eV (−34%, Loferski and Rappaport, Phys. Rev. 111, 432 (1958)); C in diamond, 31.1 against 35 eV (−11%, Phys. Rev. B 14, 3690 (1976)); C in SiC (3C), 18 against 21 eV (−14%, Limoge, C. R. Physique 9, 370 (2008)); As in GaAs, 10.4 against 10 eV (+4%, Barry et al., IEEE Trans. Nucl. Sci. 37, 1726 (1990)); P in InP, 10.4 against 8 eV (+30%, Massarani and Bourgoin, Phys. Rev. B 34, 2470 (1986)); Ga in GaN, 23.7 against 19 eV (+25%, IEEE Trans. Nucl. Sci. (2002)). The median error is 19%, against a pass mark of 25%. Of the 13 pairs whose measured values differ by a factor of 1.5 or more, 11 are in the right order, against a mark of 80%, and the error in their log ratios is 32% of those ratios' size, against a mark of 50%. Our rule for an empty site was changed after InP's first results had been seen. That is 7 of the 14 atoms that were planned, and the rest were left out for their cost and their little use in chips. Indium in InP wasn't among them, as its two measurements disagree (3 to 4 eV, and 6.7), but our 10.4 eV is at least 55% over both, and with 6.7 the pairs' order would just miss its mark. Our damage may be among any element and has to last only a picosecond or less, whereas a measurement is put down to one element, and sees only defects that last far longer.", "crystal_in_r²SCAN": {"name": "SiC (4H structure)", "axes_in_which_directions_are_indexed_Å": {"a": [3.077, 0.0, 0.0], "b": [-1.539, 2.665, 0.0], "c": [0.0, 0.0, 10.075]}, "volume_per_atom_Å³": 10.33, "masses_Da": {"Si": 28.08, "C": 12.01}, "shortest_distance_between_the_supercell's_images_Å": 13.7, "the_struck_atom's_bonds_Å": {"C": [1.88, 1.88, 1.88, 1.89]}, "the_struck_atom's_Bader_charge": 2.74, "mean_Bader_charges": {"Si": 2.74, "C": -2.74}}, "direction": {"name": "about 3° off [0 0 0 −1], 68° from pointing at a bonded neighbour", "unit_vector": [-0.008, -0.052, -0.999], "atoms_near_its_line": [{"element": "C", "ahead_Å": 0.56, "aside_Å": 1.8}, {"element": "C", "ahead_Å": 0.59, "aside_Å": 1.79}, {"element": "C", "ahead_Å": 0.71, "aside_Å": 1.74}, {"element": "Si", "ahead_Å": 2.46, "aside_Å": 1.86}, {"element": "Si", "ahead_Å": 2.48, "aside_Å": 1.83}, {"element": "Si", "ahead_Å": 2.61, "aside_Å": 1.64}, {"element": "C", "ahead_Å": 3.14, "aside_Å": 0.16}]}, "threshold_displacement_energy_in_r²SCAN": {"for_any_lasting_damage": {"eV": 84.8, "between_eV": [81.0, 88.7]}, "for_a_vacancy_and_an_interstitial": {"eV": 84.8, "between_eV": [81.0, 88.7]}, "about": "Each is the middle of the two kicks that it lies between. The second needs an empty site: one that is left over when as many sites as possible are each given an atom of their own, within 0.8 of their shortest bond, or 0.65 for an atom of another element that has a nearer site. The second is usually sought up to three times the first, or 153 eV. The first also counts switched bonds and swapped atoms, if they cost over 0.5 eV. Either counts damage among any of the crystal's elements, and not only the struck one."}, "kicks_tried_in_r²SCAN": [{"kick_eV": 11.9, "outcome": "no damage: the crystal healed", "farthest_move_of_the_struck_atom_Å": 1.55, "most_kinetic_energy_of_another_atom_eV": 1.6, "fs": 102, "steps": 42, "drift_in_energy_as_percent_of_the_kick": 0.6}, {"kick_eV": 14.3, "outcome": "no damage: the crystal healed", "farthest_move_of_the_struck_atom_Å": 1.64, "most_kinetic_energy_of_another_atom_eV": 1.7, "fs": 103, "steps": 45, "drift_in_energy_as_percent_of_the_kick": 0.4}, {"kick_eV": 17.2, "outcome": "no damage: the crystal healed", "farthest_move_of_the_struck_atom_Å": 1.73, "most_kinetic_energy_of_another_atom_eV": 2.4, "fs": 99, "steps": 46, "drift_in_energy_as_percent_of_the_kick": 0.0}, {"kick_eV": 20.6, "outcome": "no damage: the crystal healed", "farthest_move_of_the_struck_atom_Å": 1.83, "most_kinetic_energy_of_another_atom_eV": 3.7, "fs": 72, "steps": 43, "drift_in_energy_as_percent_of_the_kick": -0.3}, {"kick_eV": 24.8, "outcome": "no damage: the crystal healed", "farthest_move_of_the_struck_atom_Å": 1.92, "most_kinetic_energy_of_another_atom_eV": 5.2, "fs": 78, "steps": 49, "drift_in_energy_as_percent_of_the_kick": -0.3}, {"kick_eV": 29.7, "outcome": "no damage: the crystal healed", "farthest_move_of_the_struck_atom_Å": 2.03, "most_kinetic_energy_of_another_atom_eV": 7.6, "fs": 146, "steps": 105, "drift_in_energy_as_percent_of_the_kick": -0.3}, {"kick_eV": 35.7, "outcome": "no damage: the crystal healed", "farthest_move_of_the_struck_atom_Å": 2.16, "most_kinetic_energy_of_another_atom_eV": 10.1, "fs": 231, "steps": 132, "drift_in_energy_as_percent_of_the_kick": -0.1}, {"kick_eV": 42.8, "outcome": "no damage: the crystal healed", "farthest_move_of_the_struck_atom_Å": 2.31, "most_kinetic_energy_of_another_atom_eV": 13.6, "fs": 783, "steps": 341, "drift_in_energy_as_percent_of_the_kick": -0.9}, {"kick_eV": 51.4, "outcome": "no damage: the crystal healed", "farthest_move_of_the_struck_atom_Å": 2.47, "most_kinetic_energy_of_another_atom_eV": 18.3, "fs": 127, "steps": 109, "drift_in_energy_as_percent_of_the_kick": -0.2}, {"kick_eV": 61.6, "outcome": "no damage: the crystal healed", "farthest_move_of_the_struck_atom_Å": 2.64, "most_kinetic_energy_of_another_atom_eV": 24.3, "fs": 294, "steps": 173, "drift_in_energy_as_percent_of_the_kick": -0.4}, {"kick_eV": 74.0, "outcome": "no damage: the crystal healed, after 2 C atoms had changed places", "farthest_move_of_the_struck_atom_Å": 2.83, "most_kinetic_energy_of_another_atom_eV": 31.9, "fs": 491, "steps": 258, "drift_in_energy_as_percent_of_the_kick": -0.5}, {"kick_eV": 81.0, "outcome": "no damage: the crystal healed, after 2 C atoms had changed places", "farthest_move_of_the_struck_atom_Å": 3.42, "most_kinetic_energy_of_another_atom_eV": 36.2, "fs": 261, "steps": 181, "drift_in_energy_as_percent_of_the_kick": -0.9}, {"kick_eV": 88.7, "outcome": "damage (empty sites: 1 C; atoms between sites or sharing one: 1 C and 1 Si; atoms on another element's site: 1 C and 1 Si)", "farthest_move_of_the_struck_atom_Å": 6.1, "most_kinetic_energy_of_another_atom_eV": 40.7, "stored_energy_eV": 17.45, "fs": 1289, "steps": 497, "drift_in_energy_as_percent_of_the_kick": -0.9}], "course_of_the_weakest_damaging_kick_in_r²SCAN": {"kick_eV": 88.7, "columns": ["fs", "the struck atom's distance from its site, Å", "its kinetic energy, eV", "the cell's potential energy, eV"], "rows": [[3.19, 0.78, 84.81, 3.88], [5.05, 1.22, 81.08, 7.44], [7.42, 1.77, 68.76, 18.91], [11.1, 2.38, 15.17, 35.98], [16.64, 2.79, 5.8, 26.62], [24.83, 3.09, 1.83, 36.91], [36.81, 3.42, 1.29, 48.21], [54.37, 3.89, 1.23, 62.96], [83.14, 4.75, 2.09, 55.63], [124.12, 5.72, 0.69, 52.04], [184.52, 5.76, 0.12, 49.49], [277.65, 5.08, 0.34, 43.08], [413.53, 5.19, 0.13, 35.7], [620.09, 4.79, 0.1, 29.86], [931.28, 4.76, 0.05, 21.78]], "highest_potential_energy": {"eV": 64.61, "as_percent_of_the_kick": 73, "fs": 66.1, "the_struck_atom's_distance_from_its_site_Å": 4.22}, "most_kinetic_energy_of_another_atom": {"element": "Si", "eV": 40.7, "fs": 18.0}, "closest_approaches_Å": {"C–C": 1.18, "C–Si": 0.99, "Si–Si": 1.77}, "error_of_the_PAW_files_for_two_free_atoms_that_close_as_percent_of_the_kick": {"C–C": 0.0, "C–Si": 0.6, "Si–Si": 0.0}}, "what_it_leaves_in_r²SCAN": {"kick_eV": 88.7, "the_struck_atom_ends": "on another site of its own element, 4.8 Å from its start", "empty_sites": [{"element": "C", "from_the_struck_atom's_site_Å": 3.15}], "atoms_out_of_place": 4, "those_atoms": [{"atom": "another Si (number 17)", "moved_Å": 3.19, "nearest_site": "C", "from_that_site_Å": 0.24, "from_the_nearest_empty_site_or_its_periodic_image_Å": 5.08, "neighbours_Å": [["C", 1.9], ["Si", 2.14], ["Si", 2.16], ["Si", 2.24], ["Si", 2.27]]}, {"atom": "another C (number 20)", "moved_Å": 2.11, "nearest_site": "Si", "from_that_site_Å": 1.09, "from_the_nearest_empty_site_or_its_periodic_image_Å": 4.94, "shares_that_site_with_number": 18, "neighbours_Å": [["C", 1.48], ["Si", 1.71], ["Si", 1.9], ["Si", 1.97]]}, {"atom": "another C (number 53)", "moved_Å": 1.78, "nearest_site": "Si", "from_that_site_Å": 0.47, "from_the_nearest_empty_site_or_its_periodic_image_Å": 2.35, "neighbours_Å": [["C", 1.54], ["C", 1.54], ["C", 1.59]]}, {"atom": "another Si (number 18)", "moved_Å": 0.76, "nearest_site": "Si", "from_that_site_Å": 0.76, "from_the_nearest_empty_site_or_its_periodic_image_Å": 4.3, "shares_that_site_with_number": 20, "neighbours_Å": [["C", 1.71], ["C", 1.83], ["C", 1.84], ["Si", 2.24], ["Si", 2.59], ["Si", 2.76]]}], "atoms_that_took_a_like_atom's_site": 3, "stored_energy_eV": 17.45, "stored_as_percent_of_the_kick": 20}, "energies_by_method": {"about": "Single points in VASP, without spin, on the r²SCAN structures from the kick of 88.7 eV, each less the perfect cell's energy in the same method. They show how far the methods agree on the energies behind the threshold, and aren't thresholds themselves.", "potential_energy_of_its_highest_frame": {"r²SCAN": {"eV": 64.61}, "PBEsol": {"eV": 59.76, "percent_over_r²SCAN": -7.5}, "RPBE": {"eV": 61.47, "percent_over_r²SCAN": -4.9}, "HSE06": {"eV": 64.88, "percent_over_r²SCAN": 0.4}, "with_other_settings": {"r²SCAN on four k-points": {"eV": 64.52, "percent_over_r²SCAN": -0.1}, "r²SCAN at 900 eV, with the PAW files Si_GW, C_h_GW": {"eV": 64.67, "percent_over_r²SCAN": 0.1}}, "the_methods_agree_on_its_sign": true}, "energy_stored_in_the_relaxed_damage": {"r²SCAN": {"eV": 17.45}, "PBEsol": {"eV": 15.62, "percent_over_r²SCAN": -10.4}, "RPBE": {"eV": 16.14, "percent_over_r²SCAN": -7.5}, "HSE06": {"eV": 17.46, "percent_over_r²SCAN": 0.1}, "with_other_settings": {"r²SCAN on four k-points": {"eV": 17.5, "percent_over_r²SCAN": 0.3}, "r²SCAN at 900 eV, with the PAW files Si_GW, C_h_GW": {"eV": 17.48, "percent_over_r²SCAN": 0.2}}, "the_methods_agree_on_its_sign": true}, "spin": "In r²SCAN, from parallel moments on the atoms around the damage, spin lowers its energy by 0.17 eV (1%), with a net moment of 2.0 μB."}, "projectiles_from_r²SCAN's_threshold_for_any_damage": {"about": "The least energy with which each could hand a free atom of this element 84.8 eV, in one head-on collision. These aren't a real ion's thresholds: it loses energy on its way in and pushes on several atoms at once, but in a compound can hand on more by way of another element's atom.", "ions_eV": {"H": 634.0, "He": 194.0, "B": 106.0, "F": 88.1, "Ar": 87.5, "As": 107.0, "Xe": 146.0}, "electron_keV": 660.0}, "structures": {"about": "Lengths are in Å, positions are Cartesian, and atoms are counted from 0.", "primitive_cell": {"symbols": ["Si", "Si", "Si", "Si", "C", "C", "C", "C"], "cell": [[3.0771, 0.0, 0.0], [-1.5386, 2.6649, 0.0], [0.0, 0.0, 10.075]], "positions": [[1.5386, 2.6649, 10.0748], [0.0, 0.0, 5.0373], [0.0, 1.7766, 2.519], [1.5386, 0.8883, 7.5565], [0.0, 0.0, 1.8881], [0.0, 0.0, 6.9256], [0.0, 1.7766, 4.4136], [1.5386, 0.8883, 9.4511]]}, "struck_atom_of_the_primitive_cell": 0, "supercell_in_primitive_vectors": [[-3, 0, 1], [3, 0, 1], [5, 4, 0]], "struck_atom_of_the_supercell": {"number": 0, "starts_at": [-4.616, 2.665, 20.15]}, "supercell_after_the_kick_of_88.7_eV": {"symbols": ["Si", "Si", "Si", "Si", "C", "C", "C", "C", "Si", "Si", "Si", "Si", "C", "C", "C", "C", "Si", "Si", "Si", "Si", "C", "C", "C", "C", "Si", "Si", "Si", "Si", "C", "C", "C", "C", "Si", "Si", "Si", "Si", "C", "C", "C", "C", "Si", "Si", "Si", "Si", "C", "C", "C", "C", "Si", "Si", "Si", "Si", "C", "C", "C", "C", "Si", "Si", "Si", "Si", "C", "C", "C", "C", "Si", "Si", "Si", "Si", "C", "C", "C", "C", "Si", "Si", "Si", "Si", "C", "C", "C", "C", "Si", "Si", "Si", "Si", "C", "C", "C", "C", "Si", "Si", "Si", "Si", "C", "C", "C", "C", "Si", "Si", "Si", "Si", "C", "C", "C", "C", "Si", "Si", "Si", "Si", "C", "C", "C", "C", "Si", "Si", "Si", "Si", "C", "C", "C", "C", "Si", "Si", "Si", "Si", "C", "C", "C", "C", "Si", "Si", "Si", "Si", "C", "C", "C", "C", "Si", "Si", "Si", "Si", "C", "C", "C", "C", "Si", "Si", "Si", "Si", "C", "C", "C", "C", "Si", "Si", "Si", "Si", "C", "C", "C", "C", "Si", "Si", "Si", "Si", "C", "C", "C", "C", "Si", "Si", "Si", "Si", "C", "C", "C", "C", "Si", "Si", "Si", "Si", "C", "C", "C", "C", "Si", "Si", "Si", "Si", "C", "C", "C", "C"], "cell": [[-9.2314, 0.0, 10.075], [9.2314, 0.0, 10.075], [9.2314, 10.6595, 0.0]], "positions": [[-4.6, 2.41, 15.36], [-6.19, -0.04, 15.13], [-6.4, 1.62, 12.7], [-4.62, 0.92, 17.43], [-6.21, -0.08, 11.96], [-6.19, -0.03, 17.0], [-6.21, 1.73, 14.57], [-4.61, 0.94, 19.41], [-1.53, 2.68, 20.14], [-3.04, -0.05, 15.13], [-2.94, 1.77, 12.7], [-1.59, 0.94, 17.66], [-3.09, 0.02, 11.97], [-3.05, -0.03, 17.0], [-3.01, 1.72, 14.56], [-1.54, 0.9, 19.54], [-3.05, 5.36, 20.15], [-4.8, 2.82, 11.93], [-4.14, 4.55, 13.17], [-4.58, 2.7, 20.05], [-5.7, 4.39, 12.5], [-2.96, 5.19, 17.23], [-4.46, 4.29, 14.95], [-2.99, 3.63, 19.35], [1.55, 2.67, 10.08], [-0.02, -0.01, 5.03], [-0.08, 1.77, 2.5], [1.53, 0.88, 7.56], [-0.03, -0.02, 1.88], [-0.01, 0.0, 6.92], [-0.03, 1.76, 4.4], [1.54, 0.9, 9.45], [1.53, 2.66, 20.15], [0.0, -0.01, 15.12], [0.03, 1.79, 12.61], [1.53, 0.89, 17.62], [0.0, 0.02, 11.97], [-0.03, 0.04, 17.01], [-0.01, 1.78, 14.52], [1.53, 0.89, 19.52], [0.01, 5.34, 20.19], [-1.55, 2.68, 15.2], [-1.43, 4.45, 12.63], [-0.01, 3.58, 17.66], [-1.48, 2.68, 11.97], [-1.71, 2.8, 17.12], [-1.5, 4.43, 14.53], [0.01, 3.57, 19.54], [-1.53, 8.02, 20.17], [-2.96, 5.28, 15.36], [-3.04, 7.12, 12.64], [-1.47, 6.24, 17.71], [-2.93, 5.36, 12.03], [-2.73, 3.8, 17.84], [-3.07, 7.04, 14.57], [-1.51, 6.26, 19.57], [4.62, 2.68, 19.85], [3.08, -0.02, 15.09], [3.1, 1.78, 12.56], [4.61, 0.86, 17.58], [3.09, 0.0, 11.93], [3.07, -0.02, 16.98], [3.08, 1.77, 14.46], [4.6, 0.86, 19.47], [3.02, 5.37, 20.03], [1.54, 2.66, 15.1], [1.57, 4.44, 12.59], [3.04, 3.57, 17.57], [1.56, 2.66, 11.96], [1.51, 2.66, 16.98], [1.56, 4.44, 14.49], [3.03, 3.58, 19.43], [1.53, 8.01, 20.14], [0.03, 5.33, 15.13], [0.01, 7.1, 12.6], [1.54, 6.24, 17.6], [0.05, 5.33, 11.97], [0.02, 5.34, 17.0], [0.0, 7.09, 14.5], [1.5, 6.26, 19.46], [0.0, 10.68, 20.15], [-1.53, 7.98, 15.13], [-1.56, 9.77, 12.58], [0.01, 8.89, 17.64], [-1.53, 8.0, 11.98], [-1.53, 7.99, 17.02], [-1.55, 9.75, 14.48], [0.0, 8.91, 19.53], [7.7, 2.67, 20.15], [6.15, -0.02, 15.1], [6.13, 1.77, 12.57], [7.68, 0.89, 17.62], [6.13, 0.0, 11.94], [6.15, -0.01, 16.98], [6.14, 1.76, 14.47], [7.69, 0.9, 19.53], [6.14, 5.32, 20.17], [4.61, 2.66, 15.09], [4.62, 4.44, 12.57], [6.17, 3.57, 17.58], [4.63, 2.68, 11.9], [4.61, 2.66, 16.98], [4.62, 4.44, 14.47], [6.2, 3.58, 19.46], [4.62, 7.98, 20.16], [3.09, 5.33, 15.09], [3.08, 7.11, 12.59], [4.63, 6.22, 17.62], [3.09, 5.34, 11.96], [3.08, 5.35, 16.97], [3.08, 7.11, 14.48], [4.62, 6.21, 19.52], [3.1, 10.68, 20.1], [1.54, 7.99, 15.11], [1.49, 9.72, 12.59], [3.08, 8.87, 17.64], [1.53, 7.97, 11.96], [1.54, 8.01, 16.99], [1.51, 9.75, 14.48], [3.09, 8.89, 19.53], [9.24, 5.33, 20.16], [7.68, 2.66, 15.1], [7.68, 4.44, 12.59], [9.22, 3.56, 17.64], [7.64, 2.67, 11.94], [7.69, 2.66, 16.98], [7.69, 4.43, 14.49], [9.24, 3.56, 19.53], [7.69, 8.0, 20.16], [6.16, 5.33, 15.09], [6.15, 7.11, 12.59], [7.69, 6.22, 17.64], [6.15, 5.33, 11.95], [6.16, 5.34, 16.97], [6.16, 7.11, 14.48], [7.68, 6.22, 19.55], [6.14, 10.68, 20.11], [4.62, 7.99, 15.11], [4.6, 9.78, 12.61], [6.16, 8.87, 17.64], [4.62, 8.01, 11.96], [4.62, 7.99, 17.0], [4.61, 9.77, 14.5], [6.15, 8.88, 19.53], [12.31, 5.35, 20.16], [10.74, 2.65, 15.13], [10.79, 4.4, 12.61], [12.25, 3.6, 17.66], [10.65, 2.62, 11.95], [10.75, 2.65, 17.01], [10.77, 4.43, 14.52], [12.31, 3.58, 19.53], [10.76, 8.0, 20.15], [9.23, 5.32, 15.12], [9.23, 7.09, 12.6], [10.77, 6.23, 17.65], [9.19, 5.31, 11.99], [9.23, 5.33, 17.02], [9.24, 7.09, 14.49], [10.77, 6.22, 19.53], [9.22, 10.66, 20.15], [7.71, 7.97, 15.11], [7.7, 9.77, 12.6], [9.22, 8.9, 17.63], [7.69, 8.01, 11.97], [7.7, 7.99, 17.0], [7.71, 9.74, 14.49], [9.22, 8.88, 19.53], [13.85, 8.01, 20.16], [12.35, 5.26, 15.15], [12.27, 7.11, 12.55], [13.88, 6.18, 17.69], [12.07, 5.46, 11.75], [12.31, 5.35, 17.04], [12.34, 7.04, 14.47], [13.85, 6.23, 19.56], [12.29, 10.66, 20.14], [10.78, 7.96, 15.1], [10.77, 9.78, 12.58], [12.31, 8.86, 17.63], [10.75, 8.02, 11.96], [10.77, 8.0, 16.99], [10.77, 9.75, 14.48], [12.3, 8.88, 19.52], [15.38, 10.68, 20.15], [13.85, 7.95, 15.12], [13.84, 9.76, 12.58], [15.39, 8.88, 17.64], [13.87, 7.97, 11.98], [13.87, 7.95, 17.01], [13.85, 9.74, 14.48], [15.39, 8.9, 19.53]]}}, "run_times": ["r²SCAN relaxation of the crystal's own cell in VASP (8 atoms): 116 s on 16 vCPUs (AMD EPYC).", "r²SCAN relaxation in VASP (192 atoms): 622 s on 32 vCPUs (AMD EPYC).", "a leg of a r²SCAN trajectory in VASP, 37 runs (192 atoms): 1,073 to 3,721 s each on 32 vCPUs (AMD EPYC, Intel Xeon).", "r²SCAN relaxation after a trajectory, in VASP (192 atoms): 433 s on 32 vCPUs (Intel Xeon).", "single points in VASP (r²SCAN, PBEsol, RPBE), 3 runs (192 atoms): 275 to 808 s each on 32 vCPUs (AMD EPYC, Intel Xeon).", "single point in VASP (r²SCAN), 7 runs (192 atoms): 213 to 857 s each on 32 vCPUs (AMD EPYC, Intel Xeon).", "single points in VASP (r²SCAN, HSE06), 3 runs (192 atoms): 966 to 1,263 s each on 32 vCPUs (AMD EPYC, Intel Xeon).", "r²SCAN single point in VASP, with Bader's charges by critic2 (192 atoms): 201 s on 32 vCPUs (AMD EPYC)."]}